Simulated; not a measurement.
{"formula": "InSbSe3", "space_group": "Cmc2_1", "property": "spin–orbit splittings at the band edges", "method": {"name": "r²SCAN with spin–orbit coupling", "program": "dft", "known_error": "In our tests on 11 semiconductors with no atom heavier than tellurium, r²SCAN's split-off energies were typically 5% under the measured ones (in Carrier and Wei, arXiv:cond-mat/0403409), while its gaps are usually too narrow, and its spin splittings have had only one test against measurement (Sakano et al., arXiv:1205.3005)."}, "notes": ["The bands, and so the gap, were made self-consistent with spin–orbit coupling, with no atom moved.", "Coordinates of k are in the reciprocal axes of the conventional cell."], "caution": "The crystal's structure or ground state is in some doubt; see the notes after the results.", "values": {"r²SCAN_gap_without_the_coupling_eV": 0.47, "r²SCAN_gap_with_the_coupling_eV": 0.39, "valence_top_at": "near k = (0.2, 1, 0)", "conduction_bottom_at": "near k = (0, 0.33, 0)", "valence_spin_splitting_meV": 74, "conduction_spin_splitting_meV": 86}, "measured": ["Measured on InSbSe3 (α, orthorhombic): band gap 1.1 eV."], "structure": {"cell": {"a": 3.953, "b": 19.818, "c": 6.822}, "sites": [["In", "4a", 0, 0.1587, 0], ["Sb", "4a", 0, 0.3515, 0.0042], ["Se", "4a", 0, 0.0749, 0.6716], ["Se", "4a", 0, 0.2541, 0.3499], ["Se", "4a", 0, 0.4169, 0.6603]], "relaxed_in": "r²SCAN+rVV10", "starting_structure": "a calculated one from the Alexandria database"}, "ground_state": {"method": "r²SCAN+rVV10", "program": "dft", "energy_above_hull_meV_per_atom": 22, "magnetic_order": "none"}, "notes_on_the_results": {"notes": ["Without the coupling, neither edge is a threefold level that lies clear of the other bands, so no split-off energy is given.", "Spins at the valence edge: the band's two branches lie 74 meV apart, with their spins along [0 1 0]. The edge is a valley away from the k-points at which time reversal makes them meet, so it has no linear coefficient.", "Spins at the conduction edge: the band's two branches lie 86 meV apart. The edge lies 0.106 Å⁻¹ from Γ, where time reversal makes them meet, and 100 meV lower than the band there. That is more than the splitting, so the edge has been moved by something else, and no linear coefficient describes it. Close to Γ the band's branches part by 2αk, with α of 0.74 eV Å along [0 1 0], 0.21 along [1 0 0], and next to nothing at right angles to both, which doesn't count as the edge's.", "The remaining notes are on the crystal's structure and ground state.", "The crystal lies 22 meV per atom above another structure of this formula, one from the Materials Project in space group Pnma.", "In r²SCAN+rVV10, a gap as narrow as this crystal's is often half the real one, or less."]}, "run_times": {"this_property": ["r²SCAN single point, 2 runs (10 atoms): 13 s (36 k-points) and 55 s (144 k-points) on 4 vCPUs (Intel Xeon).", "r²SCAN single point with band energies (10 atoms, 135 k-points, bands at 97 k-points): 15 s on 16 vCPUs (AMD EPYC).", "r²SCAN single point with band energies, 2 runs (10 atoms, 135 k-points): 17 s (bands at 7 k-points) and 68 s (bands at 31 k-points) on 4 vCPUs.", "r²SCAN+SOC single point with band energies (10 atoms, 60 k-points, with a search for the band edges over many further k-points): 53 s on 16 vCPUs (AMD EPYC).", "Together these used 28 vCPU-minutes."]}}